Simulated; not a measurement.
{"property": "formation energy and charge levels of a defect in a 2D semiconductor or insulator", "host": "monolayer HfSe₂ (1T)", "formula": "HfSe2", "defect": "Re on a site of Hf", "symbol": "Re_Hf", "series": ["Atoms on a site of Hf, in monolayer HfSe₂, with what is put in changing", "Monolayers with Re on the site of a cation, with the host changing"], "method": "Plane-wave PAW DFT in our DFT code, on a free-standing monolayer that repeats only in its plane, with no symmetry and no vibrations. r²SCAN+rVV10 made 61 rough relaxations in a cell of 36 sites at one k-point, from different sites, remade bonds, random moves and net spins, and from the lowest neutral shapes among 120 relaxations in the learned potential PET-MAD and in another. r²SCAN+rVV10 relaxed the lowest few at each charge in the main cell of 108 sites at Γ, and HSE06, which has no dispersion here, relaxed the lowest few of those, and each charge's shape at the next. r²SCAN+rVV10 also tried HSE06's lowest. rev-vdW-DF2 relaxed only r²SCAN+rVV10's lowest, or failing that HSE06's. Each of these three functionals has its own lattice, which is held. Forces were brought under 0.025 eV/Å. The charges from −2 to +2 were tried. The screened hybrid is a single point on HSE06's structure. It is r²SCAN with a share of exact exchange that follows the sheet's calculated screening, from 8% at short range to 100% at long range. Spin–orbit coupling is only in the values that name it, which are single points with any moment along the normal. Each listed charge's lowest state in the main cell was tested by our DFT code's search for lower electronic states. A charged cell is corrected to a lone defect by our own form of the dielectric-slab correction (after Komsa and others, Phys. Rev. X 4, 031044), with r²SCAN+rVV10's static polarisabilities and the far atoms' potentials.", "lab_check_and_known_error": "This kind missed its lab check for levels, sites and ionisation energies, and passed it for the type of doping. The levels were measured by tunnelling in Mo and W dichalcogenides on substrates, while these sheets are free, and are themselves uncertain by 0.1 to 0.35 eV. With spin–orbit shifts added, HSE06's one-electron levels missed 21 measured depths by 0.30 eV on average (14% of the gap, against a mark of 10%), mostly by being shallower, and ordered 87% of clearly different pairs rightly. Its charge transition levels missed 12 by 0.29 eV (15%), the screened hybrid's by 0.27 (14%), and both ordered only 55% rightly. HSE06 had the measured type of doping in 24 of 26 cases, and the site, shape or spin in 10 of 14, some of them measured on thicker crystals, and two hosts' ionisation energies missed by 3% on average. Before doubtful measurements were set aside those were 25 of 29, 10 of 15 and, for three hosts, 6%. No formation energy was checked against a measurement. In r²SCAN+rVV10, and mostly in Mo and W dichalcogenides, a cell about twice as large moved formation energies and levels by 0.02 eV on average (under 1% of the mean energy or gap), though a shallow carrier's can move by 0.2. In that functional VASP repeated 49 formation energies to 0.02 eV on average (0.7% of their mean size), and 99 levels to under 0.01 eV (0.3% of the gap). In 59 cases from across this kind, a search with three times the starts found an HSE06 state that was over 0.1 eV lower (4% of a typical gap) at 10 of 195 charges, by up to 0.85 eV, though at none in a Mo or W dichalcogenide.", "definitions": "A defect counts as named while its guests stay near their sites and no other atom leaves its own by most of a bond. Other defects of the same atoms, such as swaps, weren't searched in full. Charge transition levels are thermodynamic, between the lowest shapes and spins found at each charge, and include the weakly screened energy of charging a sheet in vacuum. Of the band gaps, only the screened hybrid's and G₀W₀'s have that energy too, so a level just beyond another method's edge (a negative depth) can be inside a free sheet's gap. The screened hybrid's depths can be a few tenths of an eV too large, as its gap is mostly wider than G₀W₀'s and lacks spin–orbit coupling. A substrate or a dielectric would narrow the gap, and make donors and acceptors shallower. A carrier spreads over the cell if its mean weight on the outer half of the atoms is over 60% of that on all. A charge that is only such a carrier isn't counted, and a method that doesn't hold a charge has no value for its levels. A defect that is positive at mid-gap acts as a donor, and one that is negative as an acceptor, while a neutral one may still be a deep trap. There two charges are given where a level lies within 0.1 eV, and a neutral defect's spread carrier counts as given up. The screening length is 2π times the in-plane polarisability. One-electron levels are Kohn–Sham eigenvalues above that method's valence band, aligned by the far atoms with no charge correction. They're among the ten bands on either side of the last filled one, less those that spread over the cell. Without spin or spin–orbit coupling each holds two electrons. HSE06's solid reservoirs have r²SCAN+rVV10's cells, which are scaled to its own minimum unless they hold layers, chains or molecules. In a limit that is rich in one of the host's elements, the monolayer sets the other's, and no further compound is considered. A method in which the monolayer is unstable against its elements has no such limits. Heights count from the bent sheet, and nearest atoms are in Å from the defect's middle, with z along the normal. Moments are Hirshfeld's. A small v is a vacancy.", "notes": ["HSE06 suits metals poorly, so its formation energies that rest on metallic Re are less sure, though the levels don't rest on that. In HSE06, r²SCAN+rVV10 and rev-vdW-DF2 that metal has a cohesion of about 6.8, 8.0 and 8.1 eV an atom.", "At the charge +2, r²SCAN+rVV10 didn't hold a further hole at the defect.", "At the charge +1, HSE06 didn't hold a further hole at the defect."], "host_values": {"lattice_constants_Å": {"HSE06": [3.771], "r²SCAN+rVV10": [3.755], "rev-vdW-DF2": [3.75]}, "bonds_in_HSE06_Å": {"Hf–Se": [2.68]}, "band_gap_eV": {"HSE06": 1.36, "screened hybrid": 2.06, "r²SCAN+rVV10": 0.95, "rev-vdW-DF2": 0.57, "r²SCAN+rVV10 with spin–orbit coupling": 0.78, "G₀W₀ from r²SCAN, on HSE06's structure": 2.03}, "valence_band_from_the_vacuum_eV": {"HSE06": -6.14, "screened hybrid": -6.49, "r²SCAN+rVV10": -5.9, "rev-vdW-DF2": -5.69, "r²SCAN+rVV10 with spin–orbit coupling": -5.71}, "static_screening_length_in_r²SCAN+rVV10_Å": 133.8, "formation_energy_eV_per_formula_unit": {"HSE06": -4.65, "r²SCAN+rVV10": -4.4, "rev-vdW-DF2": -3.82}}, "formation_energy_when_neutral_eV": {"from hcp Re and hcp Hf": {"HSE06": 4.38, "r²SCAN+rVV10": 4.62, "rev-vdW-DF2": 4.49}, "on the two limits": "They are lower bounds, since a guest's own compounds with the host's elements may form first, which can raise them by several eV.", "Hf-rich, with Re from hcp Re": {"HSE06": 4.38, "r²SCAN+rVV10": 4.62, "rev-vdW-DF2": 4.49}, "Se-rich, with Re from hcp Re": {"HSE06": -0.27, "r²SCAN+rVV10": 0.21, "rev-vdW-DF2": 0.67}}, "charge_with_the_Fermi_level_at_mid_gap": {"HSE06": "0", "screened hybrid": "0", "r²SCAN+rVV10": "0", "rev-vdW-DF2": "0"}, "charges_stable_within_the_gap": {"HSE06": [0, -1], "screened hybrid": [0, -1, -2]}, "charge_transition_levels": [{"transition": "(0/-1)", "from_the_vacuum_eV": {"HSE06": -4.97, "screened hybrid": -4.99, "r²SCAN+rVV10": -5.03, "rev-vdW-DF2": -5.28, "r²SCAN+rVV10 with spin–orbit coupling": -5.02}, "above_the_valence_band_eV": {"HSE06": 1.16, "screened hybrid": 1.5, "r²SCAN+rVV10": 0.87, "rev-vdW-DF2": 0.42, "r²SCAN+rVV10 with spin–orbit coupling": 0.69}, "below_the_conduction_band_eV": {"HSE06": 0.2, "screened hybrid": 0.55, "r²SCAN+rVV10": 0.08, "rev-vdW-DF2": 0.15, "r²SCAN+rVV10 with spin–orbit coupling": 0.09}}, {"transition": "(-1/-2)", "from_the_vacuum_eV": {"HSE06": -4.56, "screened hybrid": -4.6, "r²SCAN+rVV10": -4.64, "rev-vdW-DF2": -4.9, "r²SCAN+rVV10 with spin–orbit coupling": -4.64}, "above_the_valence_band_eV": {"HSE06": 1.58, "screened hybrid": 1.89, "r²SCAN+rVV10": 1.25, "rev-vdW-DF2": 0.79, "r²SCAN+rVV10 with spin–orbit coupling": 1.08}, "below_the_conduction_band_eV": {"HSE06": -0.22, "screened hybrid": 0.17, "r²SCAN+rVV10": -0.3, "rev-vdW-DF2": -0.22, "r²SCAN+rVV10 with spin–orbit coupling": -0.29}}], "agreement_of_the_methods": "HSE06, r²SCAN+rVV10 and rev-vdW-DF2 agree on the sign of the formation energy from the elements, and span 0.24 eV, or 5% of the largest. HSE06, screened hybrid, r²SCAN+rVV10 and rev-vdW-DF2 agree on its charge at mid-gap. From the vacuum, the 4 functionals' (0/-1) levels span 0.31 eV, or 23% of HSE06's gap. From the vacuum, the 4 functionals' (-1/-2) levels span 0.34 eV, or 25% of HSE06's gap.", "states": [{"charge": 0, "method": "HSE06", "net_spin_μB": 3, "structure": "One Re lies on a site of Hf, with 6 Se at 2.58 Å and 6 Hf at 3.73 Å.", "largest_moments_μB": ["Re 2.28", "Se 0.07", "Se 0.07", "Se 0.07", "Se 0.07", "Se 0.07", "Se 0.07"], "Bader_charges_e": ["Re +1.09"], "one_electron_levels_in_the_gap_eV": {"HSE06": ["1.27: down, empty, 48% on Hf, 37% on Se, 15% on Re", "1.31 (×2): down, empty, 50% on Hf, 37% on Se, 13% on Re"], "r²SCAN+rVV10 with spin–orbit coupling": ["0.64 (×2): empty", "0.71: empty"]}, "nearest_atoms": ["Re 0.00 0.00 0.01", "Se 1.80 1.04 -1.53", "Se 0.00 -2.08 -1.53", "Se -1.80 1.04 -1.53", "Se 1.80 -1.04 1.55", "Se -1.80 -1.04 1.54", "Se 0.00 2.08 1.54", "Hf -1.86 3.23 0.01", "Hf 3.73 0.00 0.01", "Hf 1.86 -3.23 0.01", "Hf 1.86 3.23 0.01", "Hf -1.87 -3.23 0.01", "Hf -3.73 0.00 0.01"]}, {"charge": -1, "method": "HSE06", "net_spin_μB": 2, "structure": "One Re lies on a site of Hf, with 6 Se at 2.58 (×2) and 2.62 (×4) Å and 6 Hf at 3.54 (×2) and 3.70 (×4) Å.", "largest_moments_μB": ["Re 1.63", "Se 0.07", "Se 0.07"], "Bader_charges_e": ["Re +0.89"], "one_electron_levels_in_the_gap_eV": {"HSE06": ["0.48: down, filled, 46% on Re, 34% on Se, 20% on Hf"], "r²SCAN+rVV10 with spin–orbit coupling": ["0.34: filled", "0.69: empty", "0.72: empty"]}, "charge_correction_eV": 0.44, "nearest_atoms": ["Re 0.00 0.00 0.00", "Se 1.81 1.04 -1.53", "Se -1.80 -1.04 1.52", "Se -1.81 0.99 -1.60", "Se 0.04 2.06 1.60", "Se 1.81 -1.00 1.60", "Se -0.04 -2.07 -1.60", "Hf -1.77 3.06 0.00", "Hf 1.77 -3.07 0.00", "Hf -3.70 -0.02 -0.04", "Hf 3.71 0.01 0.04", "Hf -1.86 -3.20 -0.04", "Hf 1.87 3.20 0.03"]}, {"charge": -2, "method": "HSE06", "net_spin_μB": 1, "structure": "One Re lies 0.34 Å sideways from a site of Hf, with 6 Se at 2.55 (×2), 2.58, 2.66, 2.68 and 2.73 Å and 6 Hf at 3.16, 3.20, 3.66, 3.70, 3.89 and 3.91 Å.", "largest_moments_μB": ["Re 0.86"], "Bader_charges_e": ["Re +0.64"], "one_electron_levels_in_the_gap_eV": {"HSE06": ["0.10: up, filled, 53% on Se, 29% on Re, 17% on Hf", "0.15: up, filled, 46% on Se, 36% on Re, 18% on Hf", "0.36: down, filled, 42% on Re, 34% on Se, 24% on Hf", "0.42: down, filled, 43% on Re, 35% on Se, 22% on Hf"], "r²SCAN+rVV10 with spin–orbit coupling": ["0.05: filled", "0.16: filled", "0.33: filled", "0.71: empty"]}, "charge_correction_eV": 1.77, "nearest_atoms": ["Re 0.00 0.00 -0.02", "Se -1.97 1.15 -1.52", "Se -0.22 2.18 1.51", "Se -1.99 -0.88 1.52", "Se -0.30 -1.94 -1.65", "Se 1.55 1.25 -1.63", "Se 1.61 -0.90 1.78", "Hf 1.46 -2.81 0.04", "Hf 3.20 0.17 0.04", "Hf -2.07 3.31 -0.02", "Hf -3.89 0.17 -0.03", "Hf -2.09 -3.00 -0.01", "Hf 1.57 3.35 -0.01"]}], "run_times": ["r²SCAN+rVV10 single point in our DFT code (36 atoms): 17 s on 4 vCPUs (AMD EPYC).", "r²SCAN+rVV10 rough relaxations of the search, up to eight in turn, in our DFT code, 17 runs (36 atoms): 41 to 1,386 s each on 4 vCPUs (AMD EPYC, Intel Xeon).", "relaxations with a learned potential, and not DFT (36 atoms): 6 s on one shared H100.", "relaxations with the learned potential PET-MAD, and not DFT (36 atoms): 78 s on 16 vCPUs (AMD EPYC).", "r²SCAN+rVV10 single point in our DFT code, 5 runs (108 atoms): 53 to 207 s each on 16 vCPUs (AMD EPYC).", "r²SCAN+rVV10 relaxation in our DFT code, 8 runs (108 atoms): 229 to 651 s each on 16 vCPUs (AMD EPYC, Intel Xeon).", "HSE06 single point in our DFT code (108 atoms): 14 s on one H200.", "HSE06 relaxation in our DFT code, 7 runs (108 atoms): 16 to 54 s each on one H200.", "HSE06 relaxation in our DFT code (108 atoms): 26 s on one H100.", "HSE06 search for a lower electronic state in our DFT code, 3 runs (108 atoms): 41 to 68 s each on one H200.", "r²SCAN+rVV10 search for a lower electronic state in our DFT code, 3 runs (108 atoms): 392 to 579 s each on 16 vCPUs (AMD EPYC, Intel Xeon).", "screened hybrid single point in our DFT code (108 atoms): 35 s on one H200.", "screened hybrid single point with a search for a lower electronic state in our DFT code, 3 runs (108 atoms): 116 to 180 s each on one H200.", "rev-vdW-DF2 single point in our DFT code (108 atoms): 38 s on 16 vCPUs (AMD EPYC).", "rev-vdW-DF2 relaxation with a search for a lower electronic state in our DFT code, 3 runs (108 atoms): 215 to 323 s each on 16 vCPUs (AMD EPYC).", "r²SCAN+rVV10 spin–orbit single point in our DFT code (108 atoms): 21 s on one H100.", "r²SCAN+rVV10 spin–orbit single point with a search for a lower electronic state in our DFT code, 3 runs (108 atoms): 41 to 53 s each on one H200."]}